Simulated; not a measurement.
{"formula": "Ca2ZnGa6", "space_group": "C2/m", "property": "orbital make-up of the electronic states", "method": {"name": "r²SCAN, with Löwdin's projections of the states", "program": "our DFT code", "known_error": "In our tests on 61 crystals, our DFT code and VASP agreed within 0.05 eV on a centre and 1 point on a share nine times in ten, but another choice of orbitals often changes a share by 10 to 60% of itself, and typically moves a centre by 0.1 eV, or by 0.3 for an early metal's d and 0.7 for a metal's p."}, "notes": ["Our DFT code projects the states on free atoms' orbitals, made orthogonal by Löwdin's method, and our own script averages over energy, so counts and shares are approximate.", "A shell's centre is the mean energy of the middle 80% of its filled states, over all its element's atoms, and its marks are the means around their 10% and 90% points. Its count includes its share of the bonds, so a formally empty shell has one too.", "In our tests against measurement (in arXiv:1505.05245 and arXiv:2007.11150), r²SCAN put the d states of Zn and Cd 1.6 to 3.2 eV too high.", "Energies are from the Fermi level, and states are counted down to −17 eV. A shell may have gaps between its marks, so its centre is a mean and needn't be a level. Weight in a distant band can pull a mark far out, and the centre too.", "Densities of states are of both spins, and are converged to about 5%, except beside narrow peaks and in dips. Those at the Fermi level are averaged over about 0.1 eV, so beside a steep edge they take in its tail.", "The rest of the states lies in shells that aren't named, such as most elements' outer s, or in no orbital, as between the atoms. Most metals' empty p shells aren't projected on, so their neighbours' counts and shares take in part of that weight.", "The empty d shell of Ca is projected on for the shares, and not for the counts.", "The d shell of Ca is wide enough to take in part of the neighbours' states, so its weight at the Fermi level can be too high."], "structure": {"cell": {"a": 10.196, "b": 5.89, "c": 6.126, "beta": 106.37}, "sites": [["Ca", "4i", 0.3529, 0, 0.1483], ["Zn", "2a", 0, 0, 0], ["Ga", "4i", 0.1181, 0, 0.673], ["Ga", "8j", 0.1364, 0.2756, 0.335]], "relaxed_in": "r²SCAN", "starting_structure": "a calculated one from the Alexandria database"}, "values": {"filled_shells": {"Zn 3d": {"electrons_per_atom": 9.9, "centre_eV": -7.74, "lower_mark_eV": -8.0, "upper_mark_eV": -7.5}, "Ga 4s": {"electrons_per_atom": 1.3, "centre_eV": -6.08, "lower_mark_eV": -10.1, "upper_mark_eV": -1.7}, "Ga 4p": {"electrons_per_atom": 2.4, "centre_eV": -3.45, "lower_mark_eV": -8.3, "upper_mark_eV": -0.7}}, "states_at_the_fermi_level_per_eV_per_atom": 0.32, "mean_states_per_eV_per_atom_in_ranges_from_the_fermi_level": {"−1.5 to 0 eV": 0.34, "−0.3 to 0 eV": 0.29, "0 to 0.3 eV": 0.32, "0 to 1.5 eV": 0.38}, "shares_at_the_fermi_level_percent": {"Ga 4p": 57, "Ca 3d": 21, "Ga 4s": 15, "Zn 3d": 1, "the rest": 7}, "states_at_the_fermi_level_per_eV_per_atom_of_its_element": {"Ca 3d": 0.3, "Zn 3d": 0.02, "Ga 4s": 0.07, "Ga 4p": 0.27}}, "ground_state": {"method": "r²SCAN", "program": "our DFT code", "energy_above_hull_meV_per_atom": 113, "magnetic_order": "none"}, "notes_on_the_results": {"notes": ["Within 1.5 eV of the Fermi level the density of states, per eV and atom and averaged over about 0.1 eV, is highest (0.51) at +1.05 eV. Within 1.5 eV of the Fermi level it is lowest (0.28) at −0.25 eV."]}, "run_times": {"this_property": ["Our DFT code, r²SCAN single point with density of states, 2 runs (9 atoms, 294 k-points, 1,859-point k-mesh for the density of states): 32 to 41 s each on 16 vCPUs (AMD EPYC).", "Of these, the runs added for the analysis of the shells (methods run: r²SCAN) used 11 vCPU-minutes.", "Of these, the runs added for the analysis of the Fermi level (methods run: r²SCAN) used 8.5 vCPU-minutes.", "A calculation may also rest on runs that weren't added for it."]}}